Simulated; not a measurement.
{"formula": "CuZn", "space_group": "Pm-3m", "property": "the elastic constants, and the bulk, shear and Young's moduli", "method": {"name": "small strains, starting from the crystal as relaxed in PBE+D3", "program": "our DFT code", "run_in": "PBE+D3", "as_run": ["Our DFT code strained the relaxed crystal, in PBE+D3."], "in_general": "The cell is strained slightly along each independent direction, its atoms are relaxed, and the elastic constants are read from the stresses, in the ground state's own method and magnetic order. The moduli are Hill's means for a dense polycrystal at 0 K. They say how a perfect crystal gives at first, and nothing of when it yields or breaks. Our DFT code, VASP or ABINIT gives the forces and stresses, and our own scripts fit the constants to them. Outside our DFT code they also relax the atoms, and they correct VASP's stress for its cutoff."}, "notes": ["Our DFT code strained the relaxed crystal, in PBE+D3."], "caution": "Some of these results are doubtful; see the notes after them.", "values": {"bulk_modulus_in_GPa": 136, "shear_modulus_in_GPa": 39, "Young's_modulus_in_GPa": 106}, "structure": {"cell": {"a": 2.91}, "sites": [["Cu", "1a", 0, 0, 0], ["Zn", "1b", 0.5, 0.5, 0.5]], "relaxed_in": "PBE+D3", "starting_structure": "a measured one from the Crystallography Open Database"}, "notes_on_the_results": {"notes": ["Elastic constants in GPa (atoms relaxed under strains of about 2%): C₁₁ = 144, C₁₂ = 132, C₄₄ = 102.", "A polycrystal, by Hill's mean: bulk modulus 136 GPa, shear modulus 38.9 GPa, Young's modulus 106 GPa, Poisson's ratio 0.37. The crystal is so anisotropic that the mean is only a rough guide, since Reuss's and Voigt's bounds put the shear modulus between 14.3 and 63.4 GPa."]}, "run_times": {"this_calculation": ["Our DFT code, PBE+D3 relaxation in a fixed cell for the elastic constants, 2 runs (2 atoms, 28×28×28 k-mesh, 1 step): 7 s each on 16 vCPUs (AMD EPYC)."]}}